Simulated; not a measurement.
{"formula": "C5H2BrI2N", "space_group": "Pnma", "property": "Bader charges", "method": {"name": "r²SCAN+rVV10, with Bader's analysis of the density", "program": "our DFT code", "known_error": "In our tests on over 100 crystals, our DFT code's and VASP's mean charges of an element differed by 0.01 e in the median, and by about 0.3 e at most, in perchlorates, where our DFT code's match a calculation with all the electrons."}, "notes": ["Sites are numbered by element in the order of the structure's list, and are given only where an element's atoms differ by 0.05 e or more.", "A Bader charge is not an oxidation state: in a salt it's usually smaller, and in an alloy it also counts how the atoms share the space.", "Our own script averages the atoms' charges, and gives any maximum of the density on a bond between two like atoms of a non-metal or metalloid to those atoms.", "The values leave out spin–orbit coupling.", "The remaining notes are on the crystal's structure and ground state.", "In a crystal of molecules, the gap in r²SCAN+rVV10 was typically 35 to 45% narrower than by G₀W₀ in our tests."], "values": {"mean_charges_e": {"C": 0.14, "H": 0.09, "N": -1.3, "I": 0.21, "Br": -0.02}, "charges_of_unlike_sites_e": {"C1": -0.22, "C2": -0.22, "C3": -0.05, "C4": 0.61, "C5": 0.6, "I1": 0.17, "I2": 0.24}, "mean_basin_volumes_Å3": {"C": 9.6, "H": 6.5, "N": 14.9, "I": 43.6, "Br": 34.0}}, "structure": {"cell": {"a": 12.063, "b": 6.853, "c": 9.546}, "sites": [["C", "4c", 0.0054, 0.25, 0.128], ["C", "4c", 0.0465, 0.25, 0.882], ["C", "4c", 0.0841, 0.25, 0.0205], ["C", "4c", 0.3932, 0.25, 0.4076], ["C", "4c", 0.4329, 0.25, 0.6423], ["H", "4c", 0.33, 0.25, 0.3269], ["H", "4c", 0.4013, 0.25, 0.7489], ["N", "4c", 0.3582, 0.25, 0.5398], ["I", "4c", 0.048, 0.25, 0.3411], ["I", "4c", 0.1556, 0.25, 0.7116], ["Br", "4c", 0.2369, 0.25, 0.0589]], "relaxed_in": "r²SCAN+rVV10", "starting_structure": "a measured one from the Crystallography Open Database"}, "ground_state": {"method": "r²SCAN+rVV10", "program": "our DFT code", "energy_above_hull_meV_per_atom": 377, "magnetic_order": "none"}, "notes_on_the_results": {"notes": ["The remaining notes are on the crystal's structure and ground state.", "Its volume ends 5% smaller than in the measured structure from which it began. The calculation leaves out thermal and zero-point expansion."]}, "run_times": {"this_property": ["Our DFT code, r²SCAN+rVV10 single point with Bader charges (44 atoms, 48 k-points): 39 s on 16 vCPUs (Intel Xeon)."]}}